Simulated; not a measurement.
{"formula": "PbMo2O5(SeO3)2", "space_group": "P-1", "property": "spin–orbit splittings at the band edges", "method": {"name": "r²SCAN with spin–orbit coupling", "program": "dft", "known_error": "In our tests on 11 semiconductors with no atom heavier than tellurium, r²SCAN's split-off energies were typically 5% under the measured ones (in Carrier and Wei, arXiv:cond-mat/0403409), while its gaps are usually too narrow, and its spin splittings have had only one test against measurement (Sakano et al., arXiv:1205.3005)."}, "notes": ["The bands, and so the gap, were made self-consistent with spin–orbit coupling, with no atom moved.", "The crystal has an inversion, which with time reversal keeps every level twofold, so no band's spins are split.", "Coordinates of k are in the reciprocal axes of the conventional cell.", "The remaining notes are on the crystal's structure and ground state.", "The gap in r²SCAN+rVV10 is typically 20 to 30% too narrow, by our tests."], "structure": {"cell": {"a": 7.771, "b": 8.207, "c": 8.835, "alpha": 83.03, "beta": 64.94, "gamma": 66.02}, "sites": [["Pb", "2i", 0.0826, 0.2223, 0.4711], ["Mo", "2i", 0.2259, 0.9652, 0.0466], ["Mo", "2i", 0.2331, 0.3721, 0.8038], ["Se", "2i", 0.2545, 0.5534, 0.1451], ["Se", "2i", 0.2686, 0.767, 0.6843], ["O", "2i", 0.0966, 0.5218, 0.0675], ["O", "2i", 0.105, 0.9036, 0.8692], ["O", "2i", 0.1181, 0.7823, 0.1911], ["O", "2i", 0.1393, 0.6276, 0.7197], ["O", "2i", 0.167, 0.4921, 0.3409], ["O", "2i", 0.1862, 0.889, 0.5458], ["O", "2i", 0.2347, 0.1685, 0.9246], ["O", "2i", 0.2704, 0.0201, 0.2031], ["O", "2i", 0.2879, 0.2798, 0.6161], ["O", "2i", 0.4522, 0.7993, 0.9225], ["O", "2i", 0.4551, 0.3883, 0.7818]], "relaxed_in": "r²SCAN+rVV10", "starting_structure": "a measured one from the Crystallography Open Database"}, "values": {"r²SCAN_gap_without_the_coupling_eV": 2.43, "r²SCAN_gap_with_the_coupling_eV": 2.41, "valence_top_at": "zone-boundary point k = (0.5, 0, 0.5)", "conduction_bottom_at": "zone-boundary point k = (0, 0.5, 0)", "valence_spin_splitting_meV": 0, "valence_spin_splitting_coefficient_α_eV_Å": 0, "conduction_spin_splitting_meV": 0, "conduction_spin_splitting_coefficient_α_eV_Å": 0}, "ground_state": {"method": "r²SCAN+rVV10", "program": "dft", "energy_above_hull_meV_per_atom": 3, "magnetic_order": "none"}, "notes_on_the_results": {"notes": ["Without the coupling, neither edge is a threefold level that lies clear of the other bands, so no split-off energy is given."]}, "run_times": {"this_property": ["r²SCAN single point, 2 runs (32 atoms): 9 s (3×3×3 k-mesh) and 20 s (100 k-points) on 16 vCPUs (AMD EPYC).", "r²SCAN single point with band energies, 3 runs (32 atoms, 3×3×3 k-mesh): from 17 s (bands at 30 k-points) to 32 s (bands at 120 k-points) on 16 vCPUs (AMD EPYC), summing to 75 s.", "r²SCAN+SOC single point with band energies (32 atoms, 3×3×3 k-mesh, with a search for the band edges over many further k-points): 28 s on 16 vCPUs (AMD EPYC).", "Together these used 35 vCPU-minutes."]}}